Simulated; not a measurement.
{"formula": "BeF2", "space_group": "P6_222", "property": "Seebeck coefficient against doping and temperature", "of": {"carriers": "holes"}, "method": {"name": "Boltzmann equation at a constant relaxation time, on HSE06's bands with spin–orbit coupling, as our own script fitted them to its levels and r²SCAN's", "program": "The DFT code and BoltzTraP2 26.3.1", "known_error": "In our only tests with gaps over 1 eV in r²SCAN, on three oxides and TiCoSb, whose gaps reach 2.2 eV, it fell short of all 14 measured coefficients, typically by a third."}, "notes": ["BoltzTraP2 interpolated the bands from 53 k-points that symmetry leaves distinct, and misses further points near the edges by about 2 meV.", "Each mass is that of one parabolic band with as many holes and the same conductivity or Seebeck coefficient.", "The values without an axis are for grains of all orientations side by side.", "While one sign of carrier conducts, the coefficient depends on how the relaxation time changes with energy, and not on its length. The second set of values has scattering in proportion to the density of states, which in doped crystals missed measurements by more, nearly always falling short, and sometimes had the wrong sign.", "Doping only moves the Fermi level in the static crystal's bands, which is crude at 10²¹ per cm³. Phonon drag and polarons are left out, and whether the crystal can be so doped or so heated isn't calculated.", "The remaining notes are on the crystal's structure and ground state.", "A real form can lie above another if it is made at high pressure or temperature. DFT can also misrank two forms, as r²SCAN puts rutile above anatase, and hcp Co above bcc.", "The gap of a halide in r²SCAN is typically 25 to 35% too narrow, by our tests."], "caution": "Some of these results are doubtful; see the notes after them.", "structure": {"cell": {"a": 4.862, "c": 5.33}, "sites": [["Be", "3c", 0.5, 0, 0], ["F", "6j", 0.2093, 0.4186, 0.5]], "relaxed_in": "r²SCAN", "starting_structure": "a calculated one from the Materials Project"}, "values": {"net_doping_per_cm3": [1e+18, 1e+19, 1e+20, 1e+21], "seebeck_coefficient_microvolt_per_K": {"300 K": [849, 651, 453, 256], "600 K": [894, 695, 497, 298], "900 K": [915, 717, 519, 320]}, "seebeck_coefficient_with_scattering_by_density_of_states_microvolt_per_K": {"300 K": [820, 621, 424, 239], "600 K": [898, 700, 501, 304], "900 K": [919, 721, 523, 324]}, "seebeck_coefficient_by_axis_microvolt_per_K": {"a": {"300 K": [849, 650, 452, 258], "600 K": [901, 703, 504, 306], "900 K": [922, 724, 526, 326]}, "c": {"300 K": [850, 651, 453, 255], "600 K": [887, 688, 490, 290], "900 K": [908, 710, 512, 312]}}, "conductivity_over_relaxation_time_1e18_per_ohm_m_s": {"300 K": [0.0031, 0.031, 0.31, 3.0], "600 K": [0.0024, 0.024, 0.24, 2.4], "900 K": [0.002, 0.02, 0.2, 2.0]}, "conductivity_over_relaxation_time_by_axis_1e18_per_ohm_m_s": {"a": {"300 K": [0.0022, 0.022, 0.22, 2.1], "600 K": [0.0018, 0.018, 0.18, 1.7], "900 K": [0.0015, 0.015, 0.15, 1.5]}, "c": {"300 K": [0.005, 0.05, 0.5, 4.8], "600 K": [0.0037, 0.037, 0.37, 3.6], "900 K": [0.003, 0.03, 0.3, 2.9]}}, "fermi_level_below_the_valence_band_top_eV": {"300 K": [-0.2, -0.14, -0.08, -0.02], "600 K": [-0.44, -0.32, -0.21, -0.08], "900 K": [-0.7, -0.52, -0.34, -0.16]}, "conductivity_mass_in_electron_masses": {"300 K": [9.0, 9.0, 9.0, 9.3], "600 K": [12, 12, 12, 12], "900 K": [14, 14, 14, 14]}, "seebeck_mass_in_electron_masses": {"300 K": [16, 16, 16, 15], "600 K": [11, 11, 11, 11], "900 K": [8.7, 8.8, 8.7, 8.5]}, "highest_power_factor_over_relaxation_time_1e10_W_per_m_K2_s": {"300 K": 20, "600 K": 21, "900 K": 20}, "doping_at_that_power_factor_per_cm3": {"300 K": 1e+21, "600 K": 1e+21, "900 K": 1e+21}, "seebeck_coefficient_at_that_power_factor_microvolt_per_K": {"300 K": 256, "600 K": 298, "900 K": 320}, "gap_of_these_bands_eV": 10.43}, "ground_state": {"method": "r²SCAN", "program": "dft", "energy_above_hull_meV_per_atom": 10, "magnetic_order": "none"}, "notes_on_the_results": {"notes": ["The holes are so heavy that they may hop rather than move in bands, which the calculation assumes.", "The bands are r²SCAN's, corrected by a fit to HSE06's own levels at 60 k-points. Near the edges the fit misses a point that is left out of it by about 1 meV, on average.", "The bands have a gap of 10.43 eV, against a gap of 8.96 eV in r²SCAN with spin–orbit coupling.", "Within 0.3 eV of their top, the valence bands have maxima at M (3 valleys), at A (one valley, shared by 2 bands) and at A (one valley, 0.25 eV lower). Valleys with a barrier of under 15 meV between them count as one.", "The highest power factor is sought among the dopings of 10¹⁷ to 10²¹ per cm³ that give the coefficient the carriers' own sign, and leave the Fermi level within 0.5 eV of the gap. At 300, 600 and 900 K it is still rising at one of those limits.", "The remaining notes are on the crystal's structure and ground state.", "The crystal lies 10 meV per atom above another structure of this formula, a measured one (COD 4324085) in space group P3_121."]}, "run_times": {"this_property": ["r²SCAN+SOC single point with band energies, 2 runs (9 atoms, 5×5×5 k-mesh): 8 s (bands at 40 k-points) and 11 s (bands at 53 k-points) on 16 vCPUs (Intel Xeon).", "r²SCAN+SOC single point with band energies (9 atoms, 5×5×5 k-mesh, bands at 12 k-points): 15 s on 4 vCPUs (Intel Xeon).", "Gaussian-process model of a hybrid's correction to the bands, 3 runs: 1 to 3 s each on 4 vCPUs (AMD EPYC), summing to 6 s.", "HSE06+SOC single point with band energies, 2 runs (9 atoms, 4×4×4 k-mesh, light settings): 83 s (bands at 20 k-points) and 2.6 min (bands at 28 k-points) on 16 vCPUs (Intel Xeon).", "BoltzTraP2, band interpolation and Boltzmann transport (9 atoms, 18 bands, 53 irreducible k-points): 10 s on 4 vCPUs (AMD EPYC).", "BoltzTraP2, band interpolation and search for valleys (9 atoms, 18 bands, 53 irreducible k-points): 3 s on 4 vCPUs (AMD EPYC).", "Together these used 71 vCPU-minutes."]}}